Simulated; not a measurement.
{"formula": "Y6RuSn2", "space_group": "P-62m", "property": "Mössbauer parameters", "of": {"nucleus": "119Sn"}, "method": {"name": "r²SCAN", "program": "dft", "known_error": "In our tests its isomer shifts missed 27 measured ones by 0.12 mm/s on average, and its splittings were typically a quarter off, and too large for tin(II)."}, "notes": ["The parameters are for atoms at rest. Velocities are for the γ ray of 23.87 keV. The splitting has the sign of eQVzz, for the excited level's tabulated quadrupole moment Q of −132 mb (Stone, IAEA, INDC(NDS)-0833, 2021).", "The hyperfine field rests on the calculated magnetic order, leaves out its orbital and dipolar parts, and isn't given as a value. At Sb in Pd₂MnSb it was 15% too large (Phys. Rev. C 13, OSTI 7362589).", "The isomer shift is against CaSnO₃ or SnO₂, from the density at the nucleus by a straight line that is fitted to the measured shifts of 27 sites. How well it ranks similar crystals hasn't been tested.", "Spin–orbit coupling is left out, which can move the gradients at and beside Sn. In our tests it moved some heavy elements' by next to nothing, and Bi's in Bi₂Se₃ by over half.", "The gradients are those of the magnetic state, whose order, uneven filling of the orbitals or slight distortion can give a site a gradient or an asymmetry that the structure's symmetry forbids."], "caution": "The crystal's structure or ground state is in some doubt; see the notes after the results.", "structure": {"cell": {"a": 8.161, "c": 4.317}, "sites": [["Y", "3f", 0.4027, 0, 0], ["Y", "3g", 0.76, 0, 0.5], ["Ru", "1a", 0, 0, 0], ["Sn", "2d", "1/3", "2/3", 0.5]], "relaxed_in": "r²SCAN", "starting_structure": "a calculated one from the Alexandria database"}, "values": {"sites": {"Sn": {"isomer_shift_mm_per_s": 1.76, "quadrupole_splitting_mm_per_s": -0.06, "Vzz_1e21_V_per_m2": 0.76, "asymmetry": 0, "Vzz_axis": "along c", "contact_hyperfine_field_T": null}}}, "ground_state": {"method": "r²SCAN", "program": "dft", "energy_above_hull_meV_per_atom": 44, "magnetic_order": "ferrimagnetic", "kind_of_order_is_decided_in_this_method": false}, "notes_on_the_results": {"notes": ["At Sn the calculation gives a contact hyperfine field of −1.4 T, counted as positive along the crystal's net spin moment.", "By Löwdin's projections, Sn's valence shell holds 1.36 s and 3.40 p electrons, of which the p orbital along the axis of Vzz holds 1.13 electrons, and the two across it 1.13 each on average. These counts move charge from anions to cations, so they compare only between sites with like neighbours, and to about 0.03 electron. In our tests an imbalance of under 0.2 electron followed the gradient poorly. In a few test crystals an s electron was worth about +3.6 mm/s of shift, and a p electron −0.4.", "The remaining notes are on the crystal's structure and ground state.", "The magnetic order is undecided, since the lowest states are too close to rank with confidence. DFT often gives a metal weak moments that the real one lacks, so this one's may not be real."]}, "run_times": {"this_property": ["r²SCAN single point with electric field gradients, 2 runs (9 atoms, spin-polarised): 74 s (960 k-points) and 90 s (1,900 k-points) on 16 vCPUs (AMD EPYC).", "r²SCAN single point (9 atoms, 432 k-points, spin-polarised): 3.5 min on 4 vCPUs (AMD EPYC).", "Together these used 58 vCPU-minutes."]}}